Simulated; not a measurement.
{"formula": "ZnNi2O3(O2)", "space_group": "Pmmn", "property": "relaxed structure and formation energy", "method": {"name": "r²SCAN+U+rVV10 (U = 2.4 eV on Ni)", "program": "dft", "known_error": "On oxides and halides with a U in our tests, it missed measured formation enthalpies by 0.03 eV per atom and volumes by 2% on average. Its competing phases and elements may have used one too. Put on one zero, their energies agreed within 0.13 meV per atom in nine of ten, but about one magnetic run in fifty ended in another state."}, "notes": ["A learned potential took the relaxation's first steps, and DFT finished it. No distortion of lower symmetry was looked for, except any that an order of spins or orbitals brings, so the crystal may be unstable against one.", "The hull is built from a list of measured and predicted phases of these elements, in the same method. Most of those were relaxed by a learned potential and then loosely by DFT, which in a few left the potential's cell as it was.", "The energies of the metals with a U, and of O₂, F₂ and Cl₂, each have a shift that is fitted to measured formation enthalpies.", "The states at the Fermi level are averaged over about 0.1 eV.", "A label such as O1 counts that element's sites, in the structure's order.", "The formation energy is relative to hcp Zn, Ni's fitted energy and O₂'s fitted energy.", "Our list of phases has no other structure of this formula, so none was compared.", "r²SCAN+U+rVV10 can choose the wrong magnetic order, or give one to a crystal that really has none."], "caution": "Some of these results are doubtful; see the notes after them.", "values": {"formation_energy_eV_per_atom": -0.735, "energy_above_hull_meV_per_atom": 325, "band_gap_eV": 0.0, "states_at_fermi_level_per_eV_per_atom": 0.14, "unenhanced_sommerfeld_coefficient_mJ_per_K2_per_mol_of_atoms": 0.33, "density_g_per_cm3": 3.96, "volume_Å3_per_atom": 13.76, "magnetic_order": "antiferromagnetic", "kind_of_order_is_decided_in_this_method": false, "net_moment_μB_per_formula_unit": 0.0, "dimensions_of_bonding": 2, "is_polar": false, "nearest_neighbours_Å": {"O–O": 1.32, "Zn–O": 1.92, "Ni–O": 1.93}, "neighbours": {"Zn": "4 O (2 at 1.92 and 2 at 2.07 Å) [ZnO₄, all to one side, with angles of 85, 119 and 160°]", "Ni": "5 O (4 at 1.93 and 1 at 1.98 Å) [NiO₅ square pyramid]", "O1": "2 Zn at 1.92 Å and 2 Ni at 1.93 Å", "O2": "3 Ni at 1.93 Å and 1 Zn at 2.07 Å", "O3": "1 O at 1.32 Å and 1 Ni at 1.98 Å (O–O–Ni 118°)"}, "shortest_distances_of_other_pairs_Å": {"Ni–Ni": 2.79, "Zn–Ni": 2.85, "Zn–Zn": 3.78}, "lowest_mixture_of_other_formulas": [{"formula": "ZnNi2O4", "space_group": "I4_1/a", "share_of_atoms": 0.875, "formation_energy_eV_per_atom": -1.212, "structure_is_from": "the Materials Project"}, {"formula": "O2", "share_of_atoms": 0.125}], "energy_above_that_mixture_meV_per_atom": 325}, "structure": {"origin_choice": 2, "cell": {"a": 3.778, "b": 10.46, "c": 5.573}, "sites": [["Zn", "2a", 0.25, 0.25, 0.2717], ["Ni", "4e", 0.25, 0.5974, 0.9827], ["O", "2b", 0.25, 0.75, 0.788], ["O", "4e", 0.25, 0.0793, 0.0831], ["O", "4e", 0.25, 0.6869, 0.2949]], "relaxed_in": "r²SCAN+U+rVV10 (U = 2.4 eV on Ni)", "before_relaxation": {"source": "a calculated one from the Alexandria database", "space_group": "Pmmn", "origin_choice": 2, "cell": {"a": 3.854, "b": 10.79, "c": 5.82}, "sites": [["Zn", "2a", 0.25, 0.25, 0.239], ["Ni", "4e", 0.25, 0.597, 0.9959], ["O", "2b", 0.25, 0.75, 0.8062], ["O", "4e", 0.25, 0.0804, 0.0739], ["O", "4e", 0.25, 0.6887, 0.2984]]}}, "notes_on_the_results": {"notes": ["Through its 4 O, Zn shares edges with 4 Ni, and corners with 2 Zn (Zn–O–Zn 160°) and 2 Ni. Through its 5 O, Ni shares edges with 2 Zn and 2 Ni, and corners with 1 Zn and 3 Ni (Ni–O–Ni 112 to 155°).", "The strongest bonds, judged by their lengths, form layers, and the shortest contact between those is O–O at 2.83 Å.", "The magnetic order is undecided, since the lowest states are too close to rank with confidence.", "Occupations of the d shells' natural orbitals, out of 1 for each spin, with U = 2.4 eV on Ni: Ni, majority 1.00, 0.99 × 3, 0.85 and minority 1.00, 0.99, 0.97, 0.24, 0.20.", "The electrons with a U may settle in several states, and this is the lowest that a search found in this cell.", "Its electrons could fill whole bands, but these overlap the next by at least 1.10 eV. The crystal's O₂ or O₃ groups have unpaired electrons, which r²SCAN+U+rVV10 spreads into a band. The superoxides of K, Rb and Cs are really insulators (Kováčik et al., 2012, arXiv:1206.1423), and this crystal may well be one too."]}, "run_times": {"relaxation_and_ground_state": ["The learned potential PET-OMat, first guess at the structure, which DFT may not use (16 atoms): 7 s on 4 vCPUs (Intel Xeon).", "r²SCAN+U+rVV10 single point, 5 runs: from 15 s (16 atoms, 120 k-points, light settings) to 22 s (32 atoms, 12 k-points, spin-polarised, light settings) on 4 vCPUs (AMD EPYC), summing to 93 s.", "r²SCAN+U+rVV10 single point, 21 runs (spin-polarised, light settings): from 8 s (16 atoms, 150 k-points) to 24 s (32 atoms, 72 k-points) on 16 vCPUs (AMD EPYC), summing to 5.9 min.", "r²SCAN+U+rVV10 search for the lowest filling of the orbitals, 2 runs (spin-polarised, light settings): 39 s (32 atoms, 6 k-points) and 2.0 min (16 atoms, 18 k-points) on 4 vCPUs (AMD EPYC).", "r²SCAN+U+rVV10 relaxation, 5 runs (spin-polarised): from 33 s (16 atoms, 160 k-points, 9 steps) to 62 s (32 atoms, 224 k-points, 4 steps) on 16 vCPUs (AMD EPYC), summing to 3.9 min.", "r²SCAN+U+rVV10 single point with band energies (32 atoms, 224 k-points, bands at 129 k-points, spin-polarised): 88 s on 16 vCPUs (AMD EPYC).", "Together these used 3.3 vCPU-hours."]}}